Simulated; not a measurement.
{"formula": "Cs4CaNi3F12", "space_group": "R-3m", "property": "relaxed structure and formation energy", "method": {"name": "r²SCAN+U (U = 2.4 eV on Ni)", "program": "dft", "known_error": "On oxides and halides with a U in our tests, it missed measured formation enthalpies by 0.03 eV per atom and volumes by 1% on average. Its competing phases and elements may have used any of our builds. Put on one zero, their energies agreed within 0.13 meV per atom in nine of ten, but about one magnetic run in fifty ended in another state."}, "notes": ["A learned potential took the relaxation's first steps, and DFT finished it. No distortion of lower symmetry was looked for, except any that an order of spins or orbitals brings, so the crystal may be unstable against one.", "The hull is built from a list of measured and predicted phases of these elements, in the same method. Most of those were relaxed by a learned potential and then loosely by DFT, which in a few left the potential's cell as it was.", "The energies of the metals with a U, and of O₂, F₂ and Cl₂, each have a shift that is fitted to measured formation enthalpies.", "In our tests on fluorides of Cr and Co, the method favoured the metal's higher valence by about 0.2 eV per metal atom, which bears on the energy above the hull.", "A label such as Cs1 counts that element's sites, in the structure's order.", "The formation energy is relative to bcc Cs, fcc Ca, Ni's fitted energy and F₂'s fitted energy.", "Our list of phases has no other structure of this formula, so none was compared.", "In our tests on five chlorides and bromides, the gap in r²SCAN with a U was up to 1.5 eV too narrow. We have tested no fluoride, whose gap may be several eV too narrow.", "r²SCAN+U can choose the wrong magnetic order, or give one to a crystal that really has none."], "caution": "Some of these results are doubtful; see the notes after them.", "values": {"formation_energy_eV_per_atom": -2.92, "energy_above_hull_meV_per_atom": 0, "band_gap_eV": 5.21, "gap_is_direct": true, "least_direct_gap_eV": 5.21, "density_g_per_cm3": 4.82, "volume_Å3_per_atom": 16.81, "magnetic_order": "ferromagnetic", "kind_of_order_is_decided_in_this_method": false, "net_moment_μB_per_formula_unit": 6.0, "dimensions_of_bonding": 3, "is_polar": false, "nearest_neighbours_Å": {"Ni–F": 2.01, "Ca–F": 2.27, "Cs–F": 3.05}, "neighbours": {"Cs1": "12 F (6 at 3.13, 3 at 3.16 and 3 at 3.27 Å) [CsF₁₂ anticuboctahedron]", "Cs2": "12 F (3 at 3.05, 6 at 3.12 and 3 at 3.20 Å) [CsF₁₂ cuboctahedron]", "Ca": "6 F at 2.27 Å [CaF₆ octahedron]", "Ni1 and Ni2": "6 F at 2.01 to 2.06 Å [NiF₆ octahedron, angles 80 to 98°]", "F1": "2 Ni at 2.01 and 2.06 Å (83° apart) and 4 Cs (1 at 3.05, 2 at 3.13 and 1 at 3.16 Å)", "F2": "1 Ni at 2.01 Å, 1 Ca at 2.27 Å and 4 Cs (2 at 3.12, 1 at 3.20 and 1 at 3.27 Å)"}, "shortest_distances_of_other_pairs_Å": {"Ni–Ni": 2.7, "Cs–Ni": 3.69, "Cs–Ca": 3.88}, "lowest_mixture_of_other_formulas": [{"formula": "Cs5CaNi4F15", "space_group": "P6_3/mmc", "share_of_atoms": 0.938, "formation_energy_eV_per_atom": -2.86, "structure_is_from": "the Materials Project"}, {"formula": "CsCaF3", "space_group": "Pm-3m", "share_of_atoms": 0.062, "formation_energy_eV_per_atom": -3.753, "structure_is_from": "the Materials Project"}], "energy_above_that_mixture_meV_per_atom": -4}, "structure": {"cell": {"a": 6.222, "c": 30.075}, "sites": [["Cs", "6c", 0, 0, 0.1307], ["Cs", "6c", 0, 0, 0.285], ["Ca", "3a", 0, 0, 0], ["Ni", "3b", 0, 0, 0.5], ["Ni", "6c", 0, 0, 0.4102], ["F", "18h", 0.1414, 0.8586, 0.4564], ["F", "18h", 0.1583, 0.8417, 0.6248]], "relaxed_in": "r²SCAN+U (U = 2.4 eV on Ni)", "before_relaxation": {"source": "a calculated one from the Materials Cloud three-dimensional crystals database, as copied in the data set Massive Atomic Diversity", "space_group": "R-3m", "cell": {"a": 6.159, "c": 29.975}, "sites": [["Cs", "6c", 0, 0, 0.1305], ["Cs", "6c", 0, 0, 0.2854], ["Ca", "3a", 0, 0, 0], ["Ni", "3b", 0, 0, 0.5], ["Ni", "6c", 0, 0, 0.4106], ["F", "18h", 0.1423, 0.8577, 0.4564], ["F", "18h", 0.1585, 0.8415, 0.6247]]}}, "notes_on_the_results": {"notes": ["Another state ties with parallel spins, which are shown by convention.", "Through its 6 F, Ca shares corners with 6 Ni. Through its 6 F, Ni1 shares faces with 2 Ni. Through its 6 F, Ni2 shares a face with 1 Ni, and corners with 3 Ca. That count leaves out Cs.", "The relaxed crystal is itself among the listed phases, one from OQMD.", "The magnetic order is undecided, since the lowest states are too close to rank with confidence.", "Occupations of the d shells' natural orbitals, out of 1 for each spin, with U = 2.4 eV on Ni: Ni1, majority 1.00 × 5 and minority 1.00 × 3, 0.11 × 2; Ni2, majority 1.00 × 5 and minority 1.00 × 3, 0.10 × 2.", "The band gap is direct, at the zone-boundary point k = (0, 0.5, 1). Both edges of the gap belong to the minority spin. The valence bands are as high at the zone-boundary point k = (0, 0, 1.5), to within 0.01 eV. Here k is in the reciprocal axes of the conventional cell."]}, "run_times": {"relaxation_and_ground_state": ["r²SCAN+U single point, 7 runs (spin-polarised): from 10 s (20 atoms, 32 k-points) to 28 s (40 atoms, 16 k-points, light settings) on 4 vCPUs (AMD EPYC), summing to 2.2 min.", "r²SCAN+U single point, 9 runs (spin-polarised): from 10 s (40 atoms, 16 k-points, light settings) to 39 s (40 atoms, 100 k-points) on 16 vCPUs (AMD EPYC), summing to 2.6 min.", "r²SCAN+U relaxation (20 atoms, 32 k-points, spin-polarised, 5 steps): 14 s on 16 vCPUs (AMD EPYC).", "r²SCAN+U single point (20 atoms, 32 k-points, light settings): 21 s on 4 vCPUs (AMD EPYC).", "r²SCAN+U single point with band energies, 2 runs (20 atoms, 200 k-points, spin-polarised): 23 s (bands at 27 k-points) and 25 s (bands at 39 k-points) on 16 vCPUs (AMD EPYC).", "Together these used 69 vCPU-minutes."]}}